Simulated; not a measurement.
{"formula": "Pr5Ge3C", "space_group": "P6_3/mcm", "property": "plasma frequency and Fermi velocity", "method": {"name": "r²SCAN", "program": "Our DFT code and BoltzTraP2 26.3.1", "known_error": "In our tests on 28 metals, its plasma frequencies missed the measured ones by 13% in the median and were mostly too high, most of all in the magnets Fe and FeSn, at 1.7 and 2.6 times the measured."}, "notes": ["BoltzTraP2 interpolated the bands from 128 irreducible k-points. The sums over the Fermi surface are at 300 K, without spin–orbit coupling. The plasma frequency is Drude's, unscreened. All electrons are taken to have one mean free path λ, which isn't calculated. Correlations that make electrons heavier are left out.", "The remaining notes are on the crystal's structure and ground state.", "Pr is calculated as trivalent, with its 4f electrons held in the core, so their moment and levels are left out. Its PAW file is pslibrary's, regenerated with an added f projector that was set by agreement with VASP."], "structure": {"cell": {"a": 8.89, "c": 6.905}, "sites": [["Pr", "4d", "1/3", "2/3", 0], ["Pr", "6g", 0.222, 0, 0.25], ["Ge", "6g", 0.5874, 0, 0.25], ["C", "2b", 0, 0, 0]], "relaxed_in": "r²SCAN", "starting_structure": "a calculated one from the Materials Project"}, "values": {"plasma_frequency_eV": 1.57, "rms_fermi_velocity_1e5_m_per_s": 1.55, "resistivity_times_mean_free_path_1e-16_ohm_m2": 34.9, "lowest_plasma_frequency_eV": 0.96, "highest_plasma_frequency_eV": 2.35, "resistivity_times_mean_free_path_along_best_axis_1e-16_ohm_m2": 15.9, "resistivity_times_mean_free_path_along_worst_axis_1e-16_ohm_m2": 86.6}, "ground_state": {"method": "r²SCAN", "program": "our DFT code", "energy_above_hull_meV_per_atom": 101, "magnetic_order_without_4f_moments": "none"}, "notes_on_the_results": {"notes": ["The plasma frequency is 0.96 eV in the ab plane and 2.35 along c, with a root mean square of 1.57. On their own k-mesh, these sums have 1.03 states per eV and atom at the Fermi level.", "The resistivity times λ is 86.6 × 10⁻¹⁶ Ω m² in the ab plane and 15.9 along c, with a harmonic mean of 34.9."]}, "run_times": {"this_property": ["Our DFT code, r²SCAN single point with band energies, 5 runs (18 atoms, 150 k-points): from 12 s (bands at 24 k-points) to 48 s (bands at 320 k-points) on 16 vCPUs (AMD EPYC), summing to 2.6 min.", "BoltzTraP2, band interpolation and Boltzmann transport, 3 runs (18 atoms, 9 bands): from 2 s (60 irreducible k-points) to 3 s (128 irreducible k-points) on 4 vCPUs (AMD EPYC), summing to 8 s.", "Together these used 42 vCPU-minutes."]}}